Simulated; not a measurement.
{"formula": "C12H13NO8", "space_group": "P-1", "property": "Bader charges", "method": {"name": "r²SCAN+rVV10, with Bader's analysis of the density", "program": "our DFT code", "known_error": "In our tests on over 100 crystals, our DFT code's and VASP's mean charges of an element differed by 0.01 e in the median, and by about 0.3 e at most, in perchlorates, where our DFT code's match a calculation with all the electrons."}, "notes": ["Sites are numbered by element in the order of the structure's list, and are given only where an element's atoms differ by 0.05 e or more.", "A Bader charge is not an oxidation state: in a salt it's usually smaller, and in an alloy it also counts how the atoms share the space.", "Our own script averages the atoms' charges, and gives any maximum of the density on a bond between two like atoms of a non-metal or metalloid to those atoms.", "The remaining notes are on the crystal's structure and ground state.", "In a crystal of molecules, the gap in r²SCAN+rVV10 was typically 35 to 45% narrower than by G₀W₀ in our tests."], "structure": {"cell": {"a": 7.328, "b": 9.518, "c": 9.677, "alpha": 95.26, "beta": 96.89, "gamma": 111.75}, "sites": [["C", "2i", 0.2162, 0.3491, 0.107], ["C", "2i", 0.2388, 0.1626, 0.2633], ["C", "2i", 0.2426, 1.0017, 0.4443], ["C", "2i", 0.239, 0.2021, 0.1289], ["C", "2i", 0.2467, 0.0235, 0.2923], ["C", "2i", 0.2297, 0.621, 0.6944], ["C", "2i", 0.254, 0.1025, 0.0195], ["C", "2i", 0.2627, 0.7654, 0.1885], ["C", "2i", 0.2485, 0.1402, 0.8735], ["C", "2i", 0.2623, 0.9228, 0.1818], ["C", "2i", 0.2696, 0.967, 0.0486], ["C", "2i", 0.2595, 0.5226, 0.574], ["H", "2i", 0.0913, 0.4451, 0.8046], ["H", "2i", 0.0921, 0.6399, 0.6718], ["H", "2i", 0.1795, 0.7842, 0.3925], ["H", "2i", 0.1365, 0.4107, 0.5503], ["H", "2i", 0.2102, 0.6104, 0.9083], ["H", "2i", 0.2298, 0.2392, 0.3498], ["H", "2i", 0.2587, 0.068, 0.6842], ["H", "2i", 0.2819, 0.8906, 0.9641], ["H", "2i", 0.2689, 0.5779, 0.4798], ["H", "2i", 0.3388, 0.5144, 0.8436], ["H", "2i", 0.3523, 0.7325, 0.721], ["H", "2i", 0.3629, 0.5689, 0.1259], ["H", "2i", 0.3966, 0.5034, 0.6011], ["O", "2i", 0.0546, 0.356, 0.0752], ["O", "2i", 0.1775, 0.6873, 0.2787], ["O", "2i", 0.2024, 0.8669, 0.4808], ["O", "2i", 0.2349, 0.2587, 0.8454], ["O", "2i", 0.2554, 0.0333, 0.7805], ["O", "2i", 0.2759, 0.1135, 0.5334], ["O", "2i", 0.3424, 0.7151, 0.0991], ["O", "2i", 0.3864, 0.4689, 0.1363], ["N", "2i", 0.2178, 0.5434, 0.8218]], "relaxed_in": "r²SCAN+rVV10", "starting_structure": "a measured one from the Crystallography Open Database"}, "values": {"mean_charges_e": {"C": 0.6, "H": 0.3, "O": -1.24, "N": -1.13}, "charges_of_unlike_sites_e": {"C1": 1.74, "C2": 0.0, "C3": 1.7, "C4": -0.03, "C5": -0.02, "C6": 0.31, "C7": 0.0, "C8": 1.74, "C9": 1.72, "C10": -0.01, "C11": 0.01, "C12": -0.03, "H1": 0.5, "H2": 0.06, "H3": 0.66, "H4": 0.02, "H5": 0.51, "H6": 0.11, "H7": 0.66, "H8": 0.12, "H9": 0.06, "H10": 0.5, "H11": 0.05, "H12": 0.66, "H13": 0.03}, "mean_basin_volumes_Å3": {"C": 8.2, "H": 4.6, "O": 16.9, "N": 11.8}}, "ground_state": {"method": "r²SCAN+rVV10", "program": "our DFT code", "energy_above_hull_meV_per_atom": 145, "magnetic_order": "none"}, "run_times": {"this_property": ["Our DFT code, r²SCAN+rVV10 single point with Bader charges (68 atoms, 72 k-points): 84 s on 16 vCPUs (Intel Xeon)."]}}